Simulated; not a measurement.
{"formula": "HoSbBr6", "space_group": "C2", "property": "band gap", "method": {"name": "HSE06, without phonons or spin–orbit coupling, but for the values that name the coupling", "program": "our DFT code", "known_error": "In our tests on six semiconductors with 4f electrons in the core, HSE06's gap was narrower than the measured one, mostly an edge of absorption, by 0.35 eV on average and by up to 0.6."}, "notes": ["HSE06's band edges were sought on its k-mesh, at points where the ground state's bands lie at or near their edges, and where its own levels pointed to a narrower gap. So a place that symmetry doesn't fix is usually taken from those bands, and is only rough.", "Real 4f levels can lie within the gap, and absorb light below it.", "Coordinates of k are in the reciprocal axes of the conventional cell.", "The remaining notes are on the crystal's structure and ground state.", "Ho is calculated as trivalent, with its 4f electrons held in the core, so their moment and levels are left out. Its PAW file is pslibrary's, regenerated with an added f projector that was set by agreement with VASP.", "The ground state's values with spin–orbit coupling are our DFT code's without it, plus the changes that VASP finds in r²SCAN, since our DFT code can't add it with our PAW files that hold 4f electrons in the core."], "caution": "The crystal's structure or ground state is in some doubt; see the notes after the results.", "structure": {"cell": {"a": 7.023, "b": 12.151, "c": 6.744, "beta": 110.14}, "sites": [["Ho", "2a", 0, 0, 0], ["Sb", "2a", 0, 0.3328, 0], ["Br", "4c", 0.2437, 0.9955, 0.7512], ["Br", "4c", 0.236, 0.1644, 0.2546], ["Br", "4c", 0.2483, 0.3393, 0.7507]], "relaxed_in": "r²SCAN+rVV10", "starting_structure": "a calculated one from the Open Quantum Materials Database"}, "values": {"band_gap_eV": 3.77, "gap_type": "indirect", "valence_top_at": "near k = (0.23, 0.03, 0.28)", "conduction_bottom_at": "zone-boundary point k = (0.5, 0.5, −0.5)", "least_direct_gap_eV": 3.85, "least_direct_gap_at": "near k = (0.23, 0.03, 0.28)", "band_gap_with_spin_orbit_eV": 3.53, "least_direct_gap_with_spin_orbit_eV": 3.59}, "ground_state": {"method": "r²SCAN+rVV10", "program": "our DFT code", "energy_above_hull_meV_per_atom": 9, "band_gap_eV": 3.29, "band_gap_with_spin_orbit_eV": 3.05, "magnetic_order_without_4f_moments": "none"}, "notes_on_the_results": {"notes": ["The gap with spin–orbit coupling is HSE06's, less the 0.24 eV that the coupling takes from the gap in VASP's r²SCAN on this structure. That is only an estimate, and may be too wide, since VASP's band edges weren't searched for. The least direct gap with it is estimated in the same way. The coupling can't be added in our DFT code, since our PAW files with 4f electrons in the core are only scalar-relativistic.", "The remaining notes are on the crystal's structure and ground state.", "The ground state's band edges weren't searched for again with spin–orbit coupling, so its gap with that may be too wide."]}, "run_times": {"this_property": ["Our DFT code, HSE06 single point with band energies (8 atoms, 3×3×3 k-mesh, bands at 7 k-points): 98 s on 16 vCPUs (Intel Xeon)."]}}